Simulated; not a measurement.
{"formula": "SrMnF5", "space_group": "C2/c", "property": "band gap and magnetic moments under pressure", "method": {"name": "r²SCAN+U (U = 1.7 eV on Mn), from cells of slightly less and more volume with the shape and atoms relaxed, at 0 K", "program": "dft", "known_error": "In our tests of r²SCAN on nine mostly stiff crystals without moments, the gap's dE/d ln V was on average 1.0 eV from the measured one and its dE/dP 7 meV per GPa, though a soft crystal's error per GPa can be many times that, and those tests say nothing of a magnet's slopes."}, "notes": ["The remaining notes are on the crystal's structure and ground state.", "In our tests on five chlorides and bromides, the gap in r²SCAN with a U was up to 1.5 eV too narrow. We have tested no fluoride, whose gap may be several eV too narrow.", "r²SCAN+U can choose the wrong magnetic order, or give one to a crystal that really has none."], "caution": "Some of these results are doubtful; see the notes after them.", "structure": {"cell": {"a": 9.361, "b": 6.555, "c": 8.163, "beta": 115.99}, "sites": [["Sr", "4e", 0, 0.4528, 0.25], ["Mn", "4a", 0, 0, 0], ["F", "4e", 0, 0.075, 0.25], ["F", "8f", 0.008, 0.2889, 0.9729], ["F", "8f", 0.2166, 0.0124, 0.6103]], "relaxed_in": "r²SCAN+U (U = 1.7 eV on Mn)", "starting_structure": "a calculated one, made by putting other elements into a structure from the Materials Project or the Crystallography Open Database and relaxing it with the learned potential PET-OMat"}, "values": {"gap_slope_with_pressure_meV_per_GPa": null, "gap_slope_with_log_volume_eV": null, "least_direct_gap_slope_with_log_volume_eV": null, "log_moment_slope_with_log_volume": null, "hydrostatic_bulk_modulus_GPa": null}, "ground_state": {"method": "r²SCAN+U", "program": "dft", "energy_above_hull_meV_per_atom": 0, "band_gap_eV": 2.2, "magnetic_order": "antiferromagnetic"}, "notes_on_the_results": {"notes": ["Under pressure the structure rearranges, with atoms moving by up to 0.24 Å, so the numbers that follow may be far off, and don't count as results. With 2% less and more volume (steps of 0.02 in ln V), and the shape and atoms relaxed, in the same magnetic order, the pressure changes by +0.74 and −1.30 GPa, which is a bulk modulus of 50.8 GPa. Each 1% of volume changes a by 0.33%, b by 0.32% and c by 0.31%, and the angles too. The r²SCAN+U gap changes by −24 meV when squeezed and by +5 meV when stretched. Those make no single slope. The squeezed side alone gives a dE/d ln V of 1.19 eV and the stretched side 0.26, and neither counts as a result. The least direct gap changes by −12 meV when squeezed and by 0 meV when stretched. Those make no single slope. The squeezed side alone gives a dE/d ln V of 0.60 eV and the stretched side 0.02, and neither counts as a result. The integral of the spin density's size, which is 0.58 μB per atom, changes by −0.11% when squeezed and by +0.20% when stretched, so d ln m/d ln V is 0.08."]}, "run_times": {"this_property": ["r²SCAN+U relaxation in a fixed cell, 9 runs (14 atoms, 189 k-points, spin-polarised): from 39 s (4 steps) to 2.9 min (15 steps) on 16 vCPUs (AMD EPYC), summing to 12 min.", "r²SCAN+U single point with band energies, 3 runs (14 atoms, 189 k-points, spin-polarised): from 24 s to 30 s (both of those: bands at 97 k-points) on 16 vCPUs (AMD EPYC), summing to 84 s.", "Together these used 3.6 vCPU-hours."]}}